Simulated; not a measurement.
{"series": "I on C's site in different crystals, at a charge of +1, as a scatterer of heat", "what_changes": "the host, in order of its own conductivity", "about": "These values are gathered from the members' own records, and the series may have further members that aren't given here. A pair of members is compared in the methods that have both. The methods disagree on it if two put it in opposite orders, each by more than any stated margin, and it's otherwise too close to tell if one is within that margin. Signs are counted likewise. A percentage is null where the mean size is within the margin. Agreement between methods doesn't show that they're right.", "quantities": [{"quantity": "the thermal resistivity that 1e20 defects per cm³ add at 300 K, in m K/kW", "methods_and_checks": ["Each value is from VASP's force constants in that method, our T-matrix for one defect, and phono3py's Boltzmann equation, with our own sum over the three lowest branches. HSE06 and PBEsol take part of their force constants from r²SCAN, so the three aren't independent. Scattering by free carriers is left out, and for dopants that give them the measured added resistivity is typically four times r²SCAN's. For other impurities r²SCAN's is typically off by a factor of 1.6, either way. Both missed our pass mark of 1.5. Defects nearly always lower the conductivity, so the tally of signs says little here."], "members": [{"member": "3C-SiC", "r²SCAN": 4.18, "HSE06": 4.3, "PBEsol": 4.6}, {"member": "diamond", "note": "It's rough in HSE06 and PBEsol, for a reason that its own record gives.", "r²SCAN": 2.5, "HSE06": 2.37, "PBEsol": 2.38}], "agreement": {"all methods": {"on_each_member's_sign": {"agree": 2, "disagree": 0}, "on_each_pair's_order": {"agree": 1, "disagree": 0}}, "HSE06 against r²SCAN": {"on_each_member's_sign": {"agree": 2, "disagree": 0}, "on_each_pair's_order": {"agree": 1, "disagree": 0}, "mean_difference": -0.005, "mean_absolute_difference_as_percent_of_the_mean_size": 3.7, "mean_absolute_difference_in_changes_between_members_as_percent_of_their_mean_size": 14.9}, "PBEsol against r²SCAN": {"on_each_member's_sign": {"agree": 2, "disagree": 0}, "on_each_pair's_order": {"agree": 1, "disagree": 0}, "mean_difference": 0.15, "mean_absolute_difference_as_percent_of_the_mean_size": 8.1, "mean_absolute_difference_in_changes_between_members_as_percent_of_their_mean_size": 32.1}}}, {"quantity": "the fall in the conductivity, as a mean over directions, at 300 K with 1e20 defects per cm³, in per cent", "methods_and_checks": ["Each value is from VASP's force constants in that method, our T-matrix for one defect, and phono3py's Boltzmann equation, with our own sum over the three lowest branches. HSE06 and PBEsol take part of their force constants from r²SCAN, so the three aren't independent. Scattering by free carriers is left out, and for dopants that give them the measured added resistivity is typically four times r²SCAN's. For other impurities r²SCAN's is typically off by a factor of 1.6, either way. Both missed our pass mark of 1.5. Defects nearly always lower the conductivity, so the tally of signs says little here."], "members": [{"member": "3C-SiC", "r²SCAN": 66.6, "HSE06": 69.0, "PBEsol": 68.0}, {"member": "diamond", "note": "It's rough in HSE06 and PBEsol, for a reason that its own record gives.", "r²SCAN": 84.9, "HSE06": 85.6, "PBEsol": 84.1}], "agreement": {"margin": 1.0, "all methods": {"on_each_member's_sign": {"agree": 2, "disagree": 0}, "on_each_pair's_order": {"agree": 1, "disagree": 0}}, "HSE06 against r²SCAN": {"on_each_member's_sign": {"agree": 2, "disagree": 0}, "on_each_pair's_order": {"agree": 1, "disagree": 0}, "mean_difference": 1.55, "mean_absolute_difference_as_percent_of_the_mean_size": 2.0, "mean_absolute_difference_in_changes_between_members_as_percent_of_their_mean_size": 9.3}, "PBEsol against r²SCAN": {"on_each_member's_sign": {"agree": 2, "disagree": 0}, "on_each_pair's_order": {"agree": 1, "disagree": 0}, "mean_difference": 0.3, "mean_absolute_difference_as_percent_of_the_mean_size": 1.5, "mean_absolute_difference_in_changes_between_members_as_percent_of_their_mean_size": 12.0}}}, {"quantity": "the guest's mean stiffness against being moved alone, as a change in per cent from that of the atom that it replaces", "methods_and_checks": ["Each value is from VASP's force constants in that method, our T-matrix for one defect, and phono3py's Boltzmann equation, with our own sum over the three lowest branches. HSE06 and PBEsol take part of their force constants from r²SCAN, so the three aren't independent. Scattering by free carriers is left out, and for dopants that give them the measured added resistivity is typically four times r²SCAN's. For other impurities r²SCAN's is typically off by a factor of 1.6, either way. Both missed our pass mark of 1.5."], "members": [{"member": "3C-SiC", "r²SCAN": -25.0, "HSE06": -27.0, "PBEsol": -28.0}, {"member": "diamond", "note": "It's rough in HSE06 and PBEsol, for a reason that its own record gives.", "r²SCAN": 8.0, "HSE06": 6.0, "PBEsol": 1.0}], "agreement": {"margin": 2.0, "all methods": {"on_each_member's_sign": {"agree": 1, "disagree": 0, "too_close_to_tell": 1}, "on_each_pair's_order": {"agree": 1, "disagree": 0}}, "HSE06 against r²SCAN": {"on_each_member's_sign": {"agree": 2, "disagree": 0}, "on_each_pair's_order": {"agree": 1, "disagree": 0}, "mean_difference": -2.0, "mean_absolute_difference_as_percent_of_the_mean_size": 12.1, "mean_absolute_difference_in_changes_between_members_as_percent_of_their_mean_size": 0.0}, "PBEsol against r²SCAN": {"on_each_member's_sign": {"agree": 1, "disagree": 0, "too_close_to_tell": 1}, "on_each_pair's_order": {"agree": 1, "disagree": 0}, "mean_difference": -5.0, "mean_absolute_difference_as_percent_of_the_mean_size": 30.3, "mean_absolute_difference_in_changes_between_members_as_percent_of_their_mean_size": 12.1}}}]}